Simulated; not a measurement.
{"step": "CHNH* → CH* + NH*", "face": "Mo₃Si(110)", "about": "Part of a network of reactions for the thermal atomic layer deposition of Mo3Si on itself. The slab was cut from the crystal at rev-vdW-DF2's lattice (a = 4.891 Å), and is 6.7 Å thick, with its lowest 44% of atoms held and Si outermost. In rev-vdW-DF2 it had the lowest surface energy of 15 endings of 5 low-index faces that aren't polar, each in its smallest cell, at chemical potentials midway between those of the film's equilibria with its two neighbouring solids. In rev-vdW-DF2's tests of this slab with Cl, CO and an adatom, a finer k-mesh than the energies' moved an energy of adsorption by up to 0.008 eV (0.5%), a wider cell (where the site was the same) by 0.005 eV (0.3%), and more held layers by 0.05 eV (3.1%), where the percentages are of those energies' mean size.", "method": "Plane-wave PAW DFT in our DFT code. rev-vdW-DF2 made the structures and vibrations, from starts that learned potentials proposed, and r²SCAN+rVV10, optB88-vdW and RPBE are single points on those structures. optB88-vdW is close kin to rev-vdW-DF2, so their agreement shows little, and RPBE has no dispersion, so it binds large fragments too weakly. A star marks what is adsorbed. Each fragment is alone in its cell on a clean face, where a film that grows is crowded and rough. Energies are electronic, with no zero-point energy unless they say so. The slab is Mo48Si24, with its lowest 32 atoms held, in a cell of 1.35 nm² by 22.5 Å, with a dipole correction. Its k-mesh is 2×2 shifted for structures and 3×3 shifted for energies, which are extrapolated from a Gaussian smearing of 0.2 eV. Each energy had a search for lower electronic states. rev-vdW-DF2's also tested for a magnet, and the other methods have spin only where it found one. Wavenumbers are with the slab held still, so by the reduced mass the stretch of a bond to one of its atoms is too low, by up to about half where that atom is much the lighter. Reactants and products are each at their lowest found, and apart, from runs that aren't among those timed here. Atoms count as bonded within 1.22 times the sum of their covalent radii plus 0.1 Å, and hollows of different stacking aren't told apart.", "search": "The learned potential PET-MAD began 18 scans and 40 guesses with the bonds half made, and refined the lowest, which it also tried at 24 other places. Another learned potential climbed from 32 copies of the lowest tops. DFT tried 4 of the lowest paths, and a lower one may exist. Moves between sites and conformers are taken to be faster than the step. One calculator jumped between all these structures, which is the likely cause of any warning on its trajectory's energy.", "known_errors": ["Against 15 barriers of small molecules on Ru, Rh, Ir and NiAl, derived from measurements (three are those of functionals that match molecular beams, one of them RPBE), the mean absolute error was 0.41 eV (46% of the mean size) in rev-vdW-DF2, 0.50 (55%) in r²SCAN+rVV10, 0.35 (39%) in optB88-vdW and 0.16 (18%) in RPBE. On average rev-vdW-DF2 put the 7 from the gas 0.56 eV (77%) too low, the 5 splittings on the surface 0.29 eV (31%) too low and the 3 recombinations 0.28 eV (22%) too high. In rev-vdW-DF2, 29 differences between them of over 0.2 eV (0.87 on average) were 58% off, and 86% had the right sign. So rev-vdW-DF2 missed our pass mark (0.2 eV and 25%, with differences under 50% off and 85% right in sign). RPBE met it. Trends between faces are barely tested. No measured case had a halogen, a precursor or a large ligand, or was on Mo or a silicide.", "A random 162 steps were searched again on PET-MAD alone, about three times as hard and from another seed. In rev-vdW-DF2 its top was over 0.1 eV lower (about 14% of a typical barrier) in 24, and that much higher in 11. Only 10 of the lower ones were converged saddles that lead to the products, and those were at most 0.5 eV lower.", "As a test of the program alone, VASP made r²SCAN+rVV10 single points on the same structures for 1099 steps of smaller fragments without spin. Its barriers differed from our DFT code's by a mean 0.004 eV (0.6% of their mean size), and by at most 0.03."], "outcome": "The top is a saddle that was converged on DFT's forces, with a negative curvature along its mode. DFT relaxations from its two sides gave the structures before and after it. Those could stop at 0.05 eV/Å, so either may be a shelf and no true minimum.", "top_above_the_reactants_eV": {"rev-vdW-DF2": 0.95, "r²SCAN+rVV10": 0.97, "optB88-vdW": 0.94, "RPBE": 0.96, "range": "0.03 eV, 3% of their mean size (0.03 eV without RPBE)"}, "reaction_energy_eV": {"rev-vdW-DF2": -0.34, "r²SCAN+rVV10": -0.3, "optB88-vdW": -0.36, "RPBE": -0.28, "range": "0.08 eV, 25% of their mean size (0.06 eV without RPBE)", "signs": "agree"}, "rates": {"about": "By transition-state theory, at kT/h over the highest in free energy of the top and the two sides, with no tunnelling, diffusion or count of equivalent paths. Where two fragments meet, a constant is per site, and is to be multiplied by both coverages. The adsorbate's atoms vibrate harmonically on a rigid slab, with imaginary modes and those under 50 cm⁻¹ raised to that, which understates the entropy of what is loosely bound.", "°C": [200, 300, 400], "forward": {"rev-vdW-DF2_zero_point_change_to_the_top_eV": -0.09, "rev-vdW-DF2_prefactor_over_the_top_at_300_°C_per_s": "1.2e+13", "log10_rate_constant_per_s": {"rev-vdW-DF2": [3.9, 5.5, 6.7], "r²SCAN+rVV10": [3.6, 5.3, 6.5], "optB88-vdW": [4.0, 5.6, 6.8], "RPBE": [3.7, 5.4, 6.6], "range": [0.4, 0.3, 0.3], "range_without_RPBE": [0.4, 0.3, 0.3]}}, "backward": {"rev-vdW-DF2_zero_point_change_to_the_top_eV": -0.02, "rev-vdW-DF2_prefactor_over_the_top_at_300_°C_per_s": "7.5e+12", "log10_rate_constant_per_s": {"rev-vdW-DF2": [-0.6, 1.7, 3.4], "r²SCAN+rVV10": [-0.5, 1.8, 3.5], "optB88-vdW": [-0.8, 1.6, 3.3], "RPBE": [-0.1, 2.2, 3.8], "range": [0.7, 0.6, 0.5], "range_without_RPBE": [0.3, 0.2, 0.2]}}}, "in_rev-vdW-DF2": {"apart": {"CHNH*": "C to 1 Mo and 1 Si; N to 1 Mo and 1 Si", "CH*": "C to 2 Mo and 1 Si", "NH*": "N to 2 Mo and 1 Si"}, "along_the_path": {"before": {"eV_against_the_top_on_the_structures_mesh": -0.92, "parting_C1–N3_Å": 1.42, "bonded": "C to 2 Mo and 1 Si; N to 1 Mo and 1 Si"}, "top": {"eV_against_the_top_on_the_structures_mesh": 0.0, "parting_C1–N3_Å": 1.99, "bonded": "C to 2 Mo and 1 Si; N to 1 Mo and 1 Si"}, "after": {"eV_against_the_top_on_the_structures_mesh": -1.27, "parting_C1–N3_Å": 2.9, "bonded": "C to 2 Mo and 1 Si; N to 2 Mo and 1 Si"}}, "at_the_top": {"bonds_to_the_slab_Å": {"C1–Si(s)": [1.97], "C1–Mo(s)": [2.07, 2.37], "N3–Si(s)": [1.76], "N3–Mo(s)": [2.09]}, "own_bonds_Å": {"C1–H2": 1.09, "N3–H4": 1.02}, "bader_charge_e": -1.89, "bader_charges_e": {"C1": -0.94, "H2": 0.08, "N3": -1.42, "H4": 0.39}, "work_function_eV": {"clean": 4.7, "with_it": 4.41}, "d_band_centre_of_the_bonded_atoms_when_clean_eV": -0.28, "largest_move_of_a_slab_atom_Å": 0.19, "wavenumbers_cm-1": "513i 206 371 406 465 537 605 690 842 925 3051 3384", "structure_Å": "C1 0.00 0.00 1.01; H2 -0.17 0.01 2.09; N3 1.23 1.56 1.10; H4 1.29 2.19 1.91; Mo(s) 0.72 -1.17 -0.54; Mo(s) -0.09 1.83 -0.49; Si(s) -1.67 -0.30 0.00; Si(s) 2.50 0.99 0.03"}}, "run_times": ["a search for a fragment's poses with the learned potential PET-MAD (76 atoms): 128 s on 16 vCPUs (AMD EPYC).", "a search for a step's saddles with the learned potential PET-MAD (76 atoms): 365 s on 16 vCPUs (AMD EPYC).", "rev-vdW-DF2 search for a saddle and its ends in our DFT code, with the learned potential PET-MAD choosing the steps, 2 runs (76 atoms): 597 to 1,334 s each on 16 vCPUs (AMD EPYC, Intel Xeon).", "rev-vdW-DF2 relaxation of a slab in our DFT code (72 atoms): 31 s on 16 vCPUs (AMD EPYC).", "rev-vdW-DF2 single point on a slab in our DFT code, with a search for lower electronic states, 3 runs (72 to 76 atoms): 19 to 259 s each on 16 vCPUs (AMD EPYC).", "r²SCAN+rVV10 single point on a slab in our DFT code, with a search for lower electronic states, 2 runs (72 to 76 atoms): 95 to 154 s each on 16 vCPUs (AMD EPYC).", "optB88-vdW single point on a slab in our DFT code, with a search for lower electronic states, 2 runs (72 to 76 atoms): 30 to 42 s each on 16 vCPUs (AMD EPYC).", "RPBE single point on a slab in our DFT code, with a search for lower electronic states, 2 runs (72 to 76 atoms): 39 to 128 s each on 16 vCPUs (AMD EPYC, Intel Xeon).", "searches for saddles and their ends with a learned potential, and not DFT (76 atoms): 22 s on one shared H100.", "rev-vdW-DF2 force constants of an adsorbate by finite differences in our DFT code (76 atoms): 964 s on 16 vCPUs (Intel Xeon)."]}